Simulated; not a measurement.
{"formula": "MgZrWO6", "space_group": "P4_2nm", "property": "elastic stiffness", "method": {"name": "r²SCAN, from the stresses under strains of about 1% with the atoms relaxed, at 0 K", "program": "dft", "known_error": "In our tests of r²SCAN on semiconductors and insulators without moments, the bulk modulus was typically 6% from the measured one (167 crystals), and the shear modulus 4%, mostly too high (57)."}, "notes": ["The constants are the independent ones, in Voigt's notation, with x along a and y in the plane of a and b.", "The first three moduli are a polycrystal's, as Hill's means of Reuss's and Voigt's bounds, and they give the sound speeds and the Debye temperature. The hydrostatic bulk modulus is a single crystal's, in the limit of zero pressure. The minimum conductivity is Cahill's estimate of what vibrations alone would carry in the same solid fully disordered, at high temperature, and isn't the crystal's.", "An elastically stable crystal can still have unstable vibrations.", "The values leave out spin–orbit coupling.", "The remaining notes are on the crystal's structure and ground state.", "The gap in r²SCAN is typically 20 to 30% too narrow, by our tests."], "structure": {"cell": {"a": 4.75, "c": 9.275}, "sites": [["Mg", "2a", 0, 0, 0], ["Zr", "2a", 0, 0, 0.3316], ["W", "2a", 0, 0, 0.667], ["O", "4c", 0.1906, 0.1906, 0.5149], ["O", "4c", 0.1908, 0.1908, 0.8217], ["O", "4c", 0.2126, 0.2126, 0.1691]], "relaxed_in": "r²SCAN", "starting_structure": "a calculated one from the Alexandria database"}, "values": {"bulk_modulus_GPa": 180, "shear_modulus_GPa": 89.8, "young_modulus_GPa": 231, "poisson_ratio": 0.29, "elastically_stable": true, "elastic_constants_GPa": {"C11": 240, "C12": 156, "C13": 117, "C33": 382, "C44": 84.4, "C66": 170}, "density_g_per_cm3": 6.28, "hydrostatic_bulk_modulus_GPa": 179, "bulk_modulus_bounds_GPa": [179, 182], "shear_modulus_bounds_GPa": [80.4, 99.3], "universal_anisotropy_index": 1.2, "bulk_over_shear_modulus": 2.01, "young_moduli_along_x_y_z_GPa": [133, 133, 313], "linear_compressibilities_along_x_y_z_per_TPa": [2.14, 2.14, 1.31], "longitudinal_sound_speed_km_per_s": 6.92, "transverse_sound_speed_km_per_s": 3.78, "mean_sound_speed_km_per_s": 4.22, "debye_temperature_K": 554, "minimum_lattice_thermal_conductivity_W_per_m_K": 1.6}, "ground_state": {"method": "r²SCAN", "program": "dft", "energy_above_hull_meV_per_atom": 73, "magnetic_order": "none"}, "run_times": {"this_property": ["r²SCAN relaxation in a fixed cell for the elastic constants, 5 runs (18 atoms, 100 k-points): from 10 s (3 steps) to 28 s (8 steps) on 16 vCPUs (AMD EPYC), summing to 1.8 min."]}}